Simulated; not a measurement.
{"formula": "Ti4AlGeC2", "space_group": "P-6m2", "property": "orbital make-up of the electronic states", "method": {"name": "r²SCAN, with Löwdin's projections of the states", "program": "our DFT code", "known_error": "In our tests on 61 crystals, our DFT code and VASP agreed within 0.05 eV on a centre and 1 point on a share nine times in ten, but another choice of orbitals often changes a share by 10 to 60% of itself, and typically moves a centre by 0.1 eV, or by 0.3 for an early metal's d and 0.7 for a metal's p."}, "notes": ["Our DFT code projects the states on free atoms' orbitals, made orthogonal by Löwdin's method, and our own script averages over energy, so counts and shares are approximate.", "A shell's centre is the mean energy of the middle 80% of its filled states, over all its element's atoms, and its marks are the means around their 10% and 90% points. Its count includes its share of the bonds, so a formally empty shell has one too.", "Energies are from the Fermi level, and states are counted down to −17 eV. A shell may have gaps between its marks, so its centre is a mean and needn't be a level. Weight in a distant band can pull a mark far out, and the centre too.", "Densities of states are of both spins, and are converged to about 5%, except beside narrow peaks and in dips. Those at the Fermi level are averaged over about 0.1 eV, so beside a steep edge they take in its tail.", "The rest of the states lies in shells that aren't named, such as most elements' outer s, or in no orbital, as between the atoms. Most metals' empty p shells aren't projected on, so their neighbours' counts and shares take in part of that weight."], "values": {"filled_shells": {"Ti 3d": {"electrons_per_atom": 2.8, "centre_eV": -2.46, "lower_mark_eV": null, "upper_mark_eV": -0.5}, "Al 3p": {"electrons_per_atom": 2.4, "centre_eV": -2.54, "lower_mark_eV": -6.3, "upper_mark_eV": -0.9}, "Ge 4s": {"electrons_per_atom": 1.5, "centre_eV": -8.75, "lower_mark_eV": -11.1, "upper_mark_eV": -4.6}, "Ge 4p": {"electrons_per_atom": 2.9, "centre_eV": -3.26, "lower_mark_eV": null, "upper_mark_eV": -1.5}, "C 2p": {"electrons_per_atom": 3.4, "centre_eV": -3.56, "lower_mark_eV": -5.0, "upper_mark_eV": -2.5}}, "states_at_the_fermi_level_per_eV_per_atom": 0.38, "mean_states_per_eV_per_atom_in_ranges_from_the_fermi_level": {"−1.5 to 0 eV": 0.5, "−0.3 to 0 eV": 0.34, "0 to 0.3 eV": 0.4, "0 to 1.5 eV": 0.53}, "shares_at_the_fermi_level_percent": {"Ti 3d": 81, "Ge 4p": 6, "Al 3p": 5, "C 2p": 2, "Ge 4s": 1, "the rest": 5}, "states_at_the_fermi_level_per_eV_per_atom_of_its_element": {"Ti 3d": 0.61, "Al 3p": 0.15, "Ge 4s": 0.017, "Ge 4p": 0.19, "C 2p": 0.032}}, "structure": {"cell": {"a": 3.071, "c": 13.297}, "sites": [["Ti", "2g", 0, 0, 0.3428], ["Ti", "2h", "1/3", "2/3", 0.1701], ["Al", "1a", 0, 0, 0], ["Ge", "1d", "1/3", "2/3", 0.5], ["C", "2i", "2/3", "1/3", 0.2562]], "relaxed_in": "r²SCAN", "starting_structure": "a calculated one from the Open Quantum Materials Database"}, "ground_state": {"method": "r²SCAN", "program": "our DFT code", "energy_above_hull_meV_per_atom": 17, "magnetic_order": "none"}, "notes_on_the_results": {"notes": ["Part of Ti 3d lies far down, among the s bands, which pull its lower mark down to −6.7 eV, so that isn't given as a value.", "Part of Ge 4p lies far down, among the s bands, which pull its lower mark down to −7.5 eV, so that isn't given as a value.", "Within 1.5 eV of the Fermi level the density of states, per eV and atom and averaged over about 0.1 eV, is highest (0.87) at −1.40 eV. It stays above half of that from −1.58 to −0.68 eV, which reaches beyond those 1.5 eV. Within 1.5 eV of the Fermi level it is lowest (0.32) at −0.45 eV."]}, "run_times": {"this_property": ["Our DFT code, r²SCAN single point with density of states (8 atoms, 507 k-points, 3,125-point k-mesh for the density of states): 42 s on 4 vCPUs (AMD EPYC)."]}}